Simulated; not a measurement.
{"formula": "CuAlAt4", "space_group": "I-4", "property": "effective masses", "method": {"name": "r²SCAN+rVV10 without spin–orbit coupling or phonons, as the bare bands' conductivity masses, averaged over each edge's carriers at 300 K", "program": "The DFT code and BoltzTraP2 26.3.1", "known_error": "Without spin–orbit coupling, masses in compounds of Tl, Pb, Bi, Po or At can be far off, and in our tests on two lead chalcogenides were about four times the measured ones or more."}, "notes": ["A carrier's mass is the harmonic mean over directions.", "The distance to the next band is the least at one k-point, among the states within 0.1 eV of the edge.", "Spin–orbit coupling on its heavy atoms can change the masses markedly.", "The remaining notes are on the crystal's structure and ground state.", "Nearly all the compounds of At from which the hull is built are copies of like elements' compounds, so a missing competing phase is likelier than usual.", "Spin–orbit coupling, left out unless a result names it, is strong in At. In our r²SCAN tests it raised four astatides' formation energies by 0.2 eV per At atom, lowered KAtF₄'s by as much, and narrowed the astatides' gaps by up to 0.9 eV.", "The gap in r²SCAN+rVV10 is typically 20 to 30% too narrow, by our tests.", "With spin–orbit coupling a gap in r²SCAN+rVV10 is usually too narrow, so it needn't be nearer the real one than the gap without."], "values": {"electron_mass_mₑ": 0.22, "electron_masses_by_direction_mₑ": {"in the ab plane": 0.21, "along c": 0.24}, "electron_density_of_states_mass_mₑ": 0.21, "effective_density_of_conduction_states_at_300_K_per_cm3": 2.4e+18, "conduction_bottom_at": "Γ", "distance_to_the_next_conduction_band_eV": 1.06, "hole_mass_mₑ": 1.5, "hole_masses_by_direction_mₑ": {"in the ab plane": 1.5, "along c": 1.4}, "hole_density_of_states_mass_mₑ": 3.5, "effective_density_of_valence_states_at_300_K_per_cm3": 1.7e+20, "valence_top_at": "Γ", "distance_to_the_next_valence_band_eV": 0.0}, "structure": {"cell": {"a": 6.267, "c": 11.75}, "sites": [["Cu", "2a", 0, 0, 0], ["Al", "2c", 0, 0.5, 0.25], ["At", "8g", 0.2555, 0.2569, 0.1228]], "relaxed_in": "r²SCAN+rVV10", "starting_structure": "a guess, made by putting other elements into another crystal's structure, with its cell estimated from like compounds, by learned potentials and a fit to DFT's volumes"}, "ground_state": {"method": "r²SCAN+rVV10", "program": "dft", "energy_above_hull_meV_per_atom": 0, "magnetic_order": "none"}, "run_times": {"this_property": ["r²SCAN+rVV10 single point with band energies (6 atoms, 36 k-points, bands at 39 k-points): 58 s on 4 vCPUs (Intel Xeon).", "r²SCAN+rVV10 single point with band energies, 5 runs (6 atoms, 36 k-points): from 16 s (bands at 131 k-points) to 74 s (bands at 320 k-points) on 16 vCPUs, summing to 4.2 min.", "BoltzTraP2, band interpolation and Boltzmann transport (6 atoms, 4 bands, 660 irreducible k-points): 18 s on 4 vCPUs (Intel Xeon).", "Together these used 72 vCPU-minutes."]}}